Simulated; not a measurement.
{"formula": "Cu3Au", "space_group": "Pm-3m", "property": "relaxed structure and ground state", "method": {"name": "revPBE", "program": "dft", "in_general": "The crystal is relaxed with density functional theory in a plane-wave PAW code, using revPBE, a GGA functional, with spin. DFT starts from a learned potential's guess (PET-MAD or PET-OMat) where that lies near the starting structure, and from the starting structure too where the guess goes far. A few collinear magnetic orders are tried wherever a moment survives, and the relaxation keeps the starting symmetry unless such an order lowers it. All this is at 0 K, for perfectly ordered crystals, without zero-point energy, spin–orbit coupling, a Hubbard U or long-range dispersion forces.", "caveats": ["It also exists as a random alloy. This is the ordered form, which has the same cubic axes."]}, "structure": {"cell": {"a": 3.81}, "sites": [["Cu", "3c", 0, 0.5, 0.5], ["Au", "1a", 0, 0, 0]], "relaxed_in": "revPBE", "starting_structure": "a measured one from the Crystallography Open Database", "before_relaxation": {"space_group": "Pm-3m", "cell": {"a": 3.74}, "sites": [["Cu", "3c", 0, 0.5, 0.5], ["Au", "1a", 0, 0, 0]]}}, "values": {"volume_Å3_per_atom": 13.82, "density_g_per_cm3": 11.64, "formation_energy_eV_per_atom": -0.042, "band_gap_eV": 0.0, "magnetic_order": "none"}, "measured": ["Measured at an unlisted temperature: a = 3.740 Å (Crystal Structures, page 89, 1973; COD 9013496). The relaxed volume is 5.7% larger."], "notes_on_the_results": {"notes": ["Relaxed Cu₃Au: space group Pm-3m, 4 atoms in the primitive cell, 13.82 Å³ per atom, 11.64 g/cm³", "Neighbours: Cu has 8 Cu at 2.69 Å and 4 Au at 2.69 Å [cuboctahedron]. Au has 12 Cu at 2.69 Å [cuboctahedron]. The shortest Au–Au distance is 3.81 Å.", "Formation energy: −0.042 eV per atom, from fcc Cu (space group Fm-3m) and fcc Au (space group Fm-3m).", "Magnetism: no moments. No lower state came from starting with parallel spins.", "Band gap (revPBE): none, so it is a metal. The density of states at the Fermi level, averaged over about 0.1 eV, is 0.29 per eV per atom."]}, "run_times": {"this_calculation": ["revPBE single point, 4 runs (4 atoms): from 3 s (9×9×9 k-mesh, light settings) to 5 s (256 k-points, spin-polarised) on 4 vCPUs (AMD EPYC), summing to 16 s.", "revPBE relaxation, 2 runs (4 atoms): 8 s (686 k-points, 5 steps) and 8 s (4,000 k-points, 4 steps) on 4 vCPUs (AMD EPYC).", "revPBE single point with band energies (4 atoms, 864 k-points, bands at 140 k-points): 7 s on 4 vCPUs (AMD EPYC).", "Together these used 2.6 vCPU-minutes."]}}